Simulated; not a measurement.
{"formula": "La2Ni16Cu", "space_group": "R3m", "property": "orbital make-up of the electronic states", "method": {"name": "r²SCAN, with Löwdin's projections of the states", "program": "our DFT code", "known_error": "In our tests on 61 crystals, our DFT code and VASP agreed within 0.05 eV on a centre and 1 point on a share nine times in ten, but another choice of orbitals often changes a share by 10 to 60% of itself, and typically moves a centre by 0.1 eV, or by 0.3 for an early metal's d and 0.7 for a metal's p."}, "notes": ["Our DFT code projects the states on free atoms' orbitals, made orthogonal by Löwdin's method, and our own script averages over energy, so counts and shares are approximate.", "A shell's centre is the mean energy of the middle 80% of its filled states, over all its element's atoms, and its marks are the means around their 10% and 90% points. Its count includes its share of the bonds, so a formally empty shell has one too.", "Energies are from the Fermi level, and states are counted down to −12 eV, or −17 for La 5d. A shell may have gaps between its marks, so its centre is a mean and needn't be a level. Weight in a distant band can pull a mark far out, and the centre too.", "Densities of states are of both spins, and are converged to about 5%, except beside narrow peaks and in dips. Those at the Fermi level are averaged over about 0.1 eV, so beside a steep edge they take in its tail.", "The rest of the states lies in shells that aren't named, such as most elements' outer s, or in no orbital, as between the atoms. Most metals' empty p shells aren't projected on, so their neighbours' counts and shares take in part of that weight.", "The d shell of La is wide enough to take in part of the neighbours' states, so its weight in the filled states and at the Fermi level can be too high.", "The f shell of La is empty in the free atom, so its count is mixed in from other states, and its weight in the filled states and at the Fermi level depends much on the projection.", "The remaining notes are on the crystal's structure and ground state.", "r²SCAN can give a metal moments that are too large, or that the real one lacks, and can choose the wrong order."], "structure": {"cell": {"a": 8.357, "c": 12.06}, "sites": [["La", "3a", 0, 0, 0], ["La", "3a", 0, 0, 0.315], ["Ni", "3a", 0, 0, 0.5587], ["Ni", "9b", 0.1639, 0.8361, 0.8344], ["Ni", "9b", 0.1653, 0.8347, 0.4898], ["Ni", "9b", 0.1689, 0.8311, 0.1459], ["Ni", "18c", -0.0002, 0.2865, 0.6565], ["Cu", "3a", 0, 0, 0.7541]], "relaxed_in": "r²SCAN", "starting_structure": "a calculated one from the Alexandria database"}, "values": {"filled_shells": {"La 5d": {"electrons_per_atom": 2.5, "centre_eV": -2.93, "lower_mark_eV": -5.3, "upper_mark_eV": -1.0}, "La 4f": {"electrons_per_atom": 0.2, "centre_eV": -1.9, "lower_mark_eV": -3.8, "upper_mark_eV": -0.5}, "Ni 3d": {"electrons_per_atom": 8.8, "centre_eV": -2.06, "lower_mark_eV": -3.8, "upper_mark_eV": -0.6}, "Cu 3d": {"electrons_per_atom": 9.7, "centre_eV": -2.96, "lower_mark_eV": -4.3, "upper_mark_eV": -1.3}}, "states_at_the_fermi_level_per_eV_per_atom": 1.02, "mean_states_per_eV_per_atom_in_ranges_from_the_fermi_level": {"−1.5 to 0 eV": 2.0, "−0.3 to 0 eV": 1.0, "0 to 0.3 eV": 0.98, "0 to 1.5 eV": 0.59}, "shares_at_the_fermi_level_percent": {"Ni 3d": 87, "La 5d": 2, "Cu 3d": 1, "the rest": 9}, "states_at_the_fermi_level_per_eV_per_atom_of_its_element": {"La 5d": 0.24, "La 4f": 0.041, "Ni 3d": 1.06, "Cu 3d": 0.17}}, "ground_state": {"method": "r²SCAN", "program": "our DFT code", "energy_above_hull_meV_per_atom": 25, "magnetic_order": "ferromagnetic"}, "notes_on_the_results": {"notes": ["Within 1.5 eV of the Fermi level the density of states, per eV and atom and averaged over about 0.1 eV, is highest (2.78) at −1.40 eV. Within 1.5 eV of the Fermi level it is lowest (0.35) at +1.05 eV."]}, "run_times": {"this_property": ["Our DFT code, r²SCAN single point with density of states (19 atoms, 6×6×6 k-mesh, 11×11×11 k-mesh for the density of states, spin-polarised): 6.7 min on 16 vCPUs (Intel Xeon)."]}}